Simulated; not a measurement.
{"formula": "MgHgPtO4", "space_group": "Imma", "property": "electric field gradients and quadrupole couplings", "method": {"name": "r²SCAN", "program": "dft", "known_error": "These runs use's own PAW data, which differ from the ground state's."}, "notes": ["The gradients are for atoms at rest. Vzz is the tensor's principal value of largest size. A coupling is the size of eQVzz/h, for the isotope's tabulated quadrupole moment Q (Stone, IAEA, INDC(NDS)-0833, 2021). A site's number counts its element's sites in the structure's order.", "Spin–orbit coupling is left out, which can move the gradients at and beside Hg and Pt. In our tests it moved some heavy elements' by next to nothing, and Bi's in Bi₂Se₃ by over half.", "We haven't compared a gradient at Hg with measurement, so the known error doesn't cover it.", "The remaining notes are on the crystal's structure and ground state.", "In our tests on compounds of Rh, Ir, Pd, Pt or Au with oxygen or a halogen, the gap in r²SCAN was typically 30 to 50% narrower than HSE06's, which may itself be too wide."], "caution": "Some of these results are doubtful; see the notes after them.", "values": {"sites": {"Mg": {"Vzz_1e21_V_per_m2": 1.97, "asymmetry": 0.78, "isotope": "25Mg", "quadrupole_coupling_size_MHz": 9.48, "highest_NQR_line_MHz": 2.6}, "Hg": {"Vzz_1e21_V_per_m2": -28.3, "asymmetry": 0.31, "Vzz_axis": "along b", "isotope": "201Hg", "quadrupole_coupling_size_MHz": 265, "highest_NQR_line_MHz": 135}, "Pt": {"Vzz_1e21_V_per_m2": null}, "O1": {"Vzz_1e21_V_per_m2": 10.5, "asymmetry": 0.91, "isotope": "17O", "quadrupole_coupling_size_MHz": 6.51, "highest_NQR_line_MHz": 1.75}, "O2": {"Vzz_1e21_V_per_m2": -11.8, "asymmetry": 0.45, "isotope": "17O", "quadrupole_coupling_size_MHz": 7.29, "highest_NQR_line_MHz": 2.11}}}, "structure": {"cell": {"a": 6.183, "b": 6.396, "c": 8.844}, "sites": [["Mg", "4c", 0.25, 0.25, 0.25], ["Hg", "4e", 0, 0.25, 0.6557], ["Pt", "4a", 0, 0, 0], ["O", "8h", 0, 0.0424, 0.2275], ["O", "8i", 0.2061, 0.25, 0.01]], "relaxed_in": "r²SCAN", "starting_structure": "a guess, made by putting other elements into another crystal's structure, and relaxing or resizing it with learned potentials"}, "ground_state": {"method": "r²SCAN", "program": "dft", "energy_above_hull_meV_per_atom": 0, "magnetic_order": "none"}, "notes_on_the_results": {"notes": ["In 10²¹ V/m², Vzz comes out as −18.0 (asymmetry 0.17) at Pt. That isn't given as a value, since it's what is left of large parts that cancel, on which our codes have disagreed.", "Where the asymmetry is near 1, Vzz's sign and axis say little."]}, "run_times": {"this_property": ["r²SCAN single point with electric field gradients (14 atoms, 6×6×6 k-mesh): 22 s on 4 vCPUs (Intel Xeon)."]}}